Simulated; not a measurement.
{"material": "TaPd₃ on SiGe(001)", "family": "metallic compounds on silicon and germanium", "design": {"semiconductor": "SiGe", "face": "(001)", "contact": "TaPd3"}, "name": "TaPd₃ on SiGe(001)", "semiconductor": "SiGe", "semiconductor_face": "(001)", "contact": "TaPd3", "contact_structure": "relaxed from COD 1523443", "contact_space_group": "I4/mmm", "spin": "none, so any magnetic order is left out", "terminating_element": null, "segregated_element": null, "method": "Periodic cells of alternating semiconductor and contact, each with two interfaces and its own orientation of the contact, which takes the strain. The learned potential PET-MAD chose each cell's endings and arrangement. Our DFT code then relaxed all but the semiconductor's middle in r²SCAN (PAW, 480 eV). A barrier joins r²SCAN's Fermi level to the bulk's HSE06 band edges through the electrostatic potential in that middle, with spin–orbit coupling in the valence edge. It and the interface energy are means of the cell's two interfaces. The interface energy is against the bulk semiconductor and the strained contact, whose strain energy is the learned potential's, at the chemical potentials given, which are in the middle of any range that is left free, and against the pure element for any added atoms. That with no reservoir has each cell at the potentials that favour it least, of those that the two crystals allow. A relaxation has settled once its forces are under 0.12 eV/Å and the next step promises under 0.03 eV, or once they are under 0.35 eV/Å and two steps have gained under 0.03 eV.", "check_against_measurements": {"summary": "This method failed its comparison with measurements on such contacts. Against published barriers of 12 compound contacts on Si and Ge, half of them sputtered nitrides and most with one reading, it was 0.30 eV off (root mean square). The difference between two contacts was 0.36 eV off, which is worse than the 0.26 eV of predicting none, and had the right sign in only 7 of 18 pairs that differ by 0.2 eV or more. Three of the nitrides, including the worst miss, had an amorphous layer at the interface, which the calculation lacks, but it fails without them too. SiGe and interface energies are unchecked. So these values are this method's, and aren't known to be a real contact's.", "properties": {}}, "notes": ["every interface is clean and at 0 K; the search lets the outer 3 to 4 Å of each crystal mix, which for a reactive metal can take up most or all of the contact, as that may be only 11 Å thick", "the search is short and can miss the lowest arrangement, and the barriers have no image lowering or band bending", "the k-mesh is shifted to leave out the zone's centre, so states at a band's very edge aren't sampled; a negative barrier means that the Fermi level lies in the band, and its size is rough", "VASP supplied the band edges' small steps from the k-mesh to the true extrema, and the spin–orbit shift", "SiGe is an ordered crystal, which stands for the alloy with equal parts"], "caution": "Some of these results are doubtful; see the notes after them.", "electron_barrier_eV": 0.64, "hole_barrier_eV": 0.39, "hse06_band_gap_eV": 1.03, "interface_energy_J_per_m2": -0.07, "interface_energy_with_no_reservoir_J_per_m2": 0.41, "values_are": "means over the cells", "cells_without_a_result": 0, "barrier_standard_error_eV": 0.08, "barrier_standard_error_is": "from the 0.14 eV by which such a contact's cells usually scatter", "chemical_potentials_against_the_elements_eV": {"Si": 0.01, "Ge": 0.01, "Ta": -0.99, "Pd": -0.32}, "cells": [{"contact_face": "(001)", "contact_strains_percent": [0.7, 0.7], "area_angstrom2": 76.9, "formula": "Ge44Pd50Si51Ta10", "electron_barrier_eV": 0.75, "hole_barrier_eV": 0.29, "interface_energy_J_per_m2": -0.2, "k_mesh": [4, 4, 1], "largest_force_eV_per_angstrom": 0.119, "relaxation_settled": true, "thickest_mixed_layer_angstrom": 1.8, "contact_atoms": 60, "contact_atoms_over_3.6_angstrom_from_the_semiconductors": 21, "structure_from_the_learned_potential": {"lattice_angstrom": [[3.921, 7.841, 0.0], [-7.841, 3.921, 0.0], [-2.664, -0.197, 37.43]], "species": ["Pd", "Pd", "Pd", "Pd", "Pd", "Pd", "Pd", "Pd", "Pd", "Pd", "Si", "Si", "Si", "Si", "Si", "Pd", "Pd", "Pd", "Pd", "Pd", "Pd", "Ge", "Ge", "Ge", "Ge", "Si", "Si", "Si", "Si", "Si", "Ge", "Ge", "Ge", "Ge", "Ge", "Si", "Si", "Si", "Si", "Si", "Ge", "Ge", "Ge", "Ge", "Ge", "Si", "Si", "Si", "Si", "Si", "Ge", "Ge", "Ge", "Ge", "Ge", "Si", "Si", "Si", "Si", "Si", "Ge", "Ge", "Ge", "Ge", "Ge", "Si", "Si", "Si", "Si", "Si", "Ge", "Ge", "Ge", "Ge", "Ge", "Si", "Si", "Si", "Si", "Si", "Ge", "Ge", "Ge", "Ge", "Ge", "Si", "Si", "Si", "Si", "Si", "Ge", "Ge", "Ge", "Ge", "Ge", "Si", "Si", "Si", "Si", "Si", "Ge", "Ge", "Ge", "Ge", "Ge", "Pd", "Pd", "Pd", "Pd", "Si", "Si", "Si", "Si", "Si", "Si", "Pd", "Pd", "Pd", "Pd", "Pd", "Pd", "Pd", "Pd", "Pd", "Pd", "Pd", "Pd", "Pd", "Pd", "Pd", "Ta", "Ta", "Ta", "Ta", "Ta", "Pd", "Pd", "Pd", "Pd", "Pd", "Pd", "Pd", "Pd", "Pd", "Pd", "Pd", "Pd", "Pd", "Pd", "Pd", "Ta", "Ta", "Ta", "Ta", "Ta"], "cartesian_positions_angstrom": [[-4.895, 6.759, -13.941], [-4.501, 9.523, -13.938], [0.6, 5.984, -13.861], [-5.278, 4.03, -13.84], [-2.104, 6.42, -13.832], [-2.492, 3.643, -13.814], [-1.737, 9.14, -13.808], [0.244, 3.234, -13.81], [-0.177, 0.488, -13.776], [1.017, 8.723, -13.728], [-3.702, 5.279, -12.441], [1.903, 4.388, -12.339], [-3.021, 10.649, -12.311], [-1.264, 2.061, -12.266], [-0.556, 7.657, -12.141], [-3.502, 7.978, -11.786], [2.058, 6.784, -11.571], [-5.206, 3.892, -11.018], [-2.448, 3.73, -10.968], [0.31, 3.403, -10.878], [0.003, 0.753, -10.611], [-0.186, 5.794, -10.529], [-0.07, 9.517, -10.48], [-3.903, 6.18, -10.147], [-3.854, 9.71, -10.09], [-1.787, 1.852, -9.293], [-6.117, 5.855, -9.277], [1.823, 5.938, -9.054], [-1.846, 9.855, -8.872], [-1.935, 5.874, -8.888], [1.882, 3.884, -7.734], [-1.932, 3.796, -7.688], [1.969, 7.876, -7.646], [-5.869, 4.038, -7.613], [-1.935, 7.853, -7.522], [0.038, 7.855, -6.213], [-3.89, 3.924, -6.263], [-3.983, 7.836, -6.27], [0.005, 0.007, -6.245], [-0.006, 3.906, -6.26], [-3.921, 1.96, -4.852], [-3.921, 5.881, -4.852], [-3.921, 9.802, -4.852], [0.0, 1.96, -4.852], [0.0, 5.881, -4.852], [1.96, 5.881, -3.465], [-1.96, 1.96, -3.465], [-1.96, 5.881, -3.465], [-1.96, 9.802, -3.465], [-5.881, 5.881, -3.465], [1.96, 7.841, -2.079], [-1.96, 3.921, -2.079], [-1.96, 7.841, -2.079], [-5.881, 3.921, -2.079], [1.96, 3.921, -2.079], [-3.921, 7.841, -0.693], [0.0, 0.0, -0.693], [0.0, 3.921, -0.693], [0.0, 7.841, -0.693], [-3.921, 3.921, -0.693], [-3.921, 9.802, 0.693], [0.0, 1.96, 0.693], [0.0, 5.881, 0.693], [-3.921, 1.96, 0.693], [-3.921, 5.881, 0.693], [-1.96, 5.881, 2.079], [-1.96, 9.802, 2.079], [-5.881, 5.881, 2.079], [1.96, 5.881, 2.079], [-1.96, 1.96, 2.079], [-1.96, 7.841, 3.465], [-5.881, 3.921, 3.465], [1.96, 3.921, 3.465], [1.96, 7.841, 3.465], [-1.96, 3.921, 3.465], [0.0, 3.921, 4.852], [0.0, 7.841, 4.852], [-3.921, 3.921, 4.852], [-3.921, 7.841, 4.852], [0.0, 0.0, 4.852], [0.004, 5.878, 6.232], [-3.926, 1.961, 6.256], [-3.929, 5.887, 6.249], [-3.931, 9.786, 6.241], [0.015, 1.966, 6.244], [-1.954, 5.918, 7.614], [-1.943, 1.99, 7.628], [1.951, 5.815, 7.636], [-1.986, 9.782, 7.647], [-5.88, 5.884, 7.669], [1.986, 7.813, 8.922], [-1.947, 3.992, 9.002], [-5.885, 3.898, 9.031], [-1.97, 7.833, 9.066], [1.938, 3.889, 9.126], [0.07, 7.88, 10.363], [3.887, 7.844, 10.393], [-3.894, 3.927, 10.392], [-3.904, 7.799, 10.542], [-0.083, 3.957, 10.539], [-3.269, 1.979, 11.64], [0.336, 5.989, 11.776], [-0.527, 1.916, 11.772], [-3.983, 9.832, 11.788], [-4.3, 5.783, 11.817], [-1.779, 8.366, 12.708], [-1.961, 5.457, 12.82], [-6.24, 5.586, 13.393], [2.104, 6.146, 13.48], [-0.095, 9.706, 13.915], [-3.012, 10.024, 14.06], [-0.422, 6.812, 14.112], [-1.013, 1.505, 14.149], [-3.769, 4.837, 14.166], [1.868, 3.866, 14.253], [-5.209, 3.429, 15.402], [1.122, 8.162, 15.436], [-2.428, 3.081, 15.449], [-1.664, 8.508, 15.57], [3.858, 7.736, 15.591], [-2.06, 5.798, 15.682], [-4.394, 8.914, 15.722], [0.308, 2.686, 15.742], [0.655, 5.386, 15.758], [-4.795, 6.229, 15.783], [-3.637, 4.541, 17.558], [1.862, 3.854, 17.685], [-0.464, 7.025, 17.587], [-2.779, 10.129, 17.567], [-1.309, 1.462, 17.552], [-0.901, 4.236, 17.702], [-3.21, 7.364, 17.702], [2.279, 6.583, 17.671], [-0.082, 9.714, 17.602], [-6.381, 5.0, 17.687], [-2.46, 3.035, 19.612], [-4.783, 6.174, 19.624], [0.682, 5.423, 19.636], [-1.645, 8.555, 19.618], [3.836, 7.753, 19.618], [-2.061, 5.801, 19.619], [-4.385, 8.952, 19.626], [1.082, 8.158, 19.619], [-5.179, 3.431, 19.625], [0.292, 2.64, 19.63], [-0.904, 4.219, 21.606], [-3.214, 7.396, 21.649], [2.274, 6.594, 21.642], [-0.096, 9.7, 21.686], [-6.336, 4.989, 21.648], [1.892, 3.839, 21.579], [-0.509, 6.989, 21.599], [-2.822, 10.114, 21.618], [-1.286, 1.468, 21.579], [-3.61, 4.609, 21.601]]}, "structure_relaxed_in_r2scan": {"lattice_angstrom": [[3.921, 7.841, 0.0], [-7.841, 3.921, 0.0], [-2.62, -0.167, 37.427]], "species": ["Pd", "Pd", "Pd", "Pd", "Pd", "Pd", "Pd", "Pd", "Pd", "Pd", "Si", "Si", "Si", "Si", "Si", "Pd", "Pd", "Pd", "Pd", "Pd", "Pd", "Ge", "Ge", "Ge", "Ge", "Si", "Si", "Si", "Si", "Si", "Ge", "Ge", "Ge", "Ge", "Ge", "Si", "Si", "Si", "Si", "Si", "Ge", "Ge", "Ge", "Ge", "Ge", "Si", "Si", "Si", "Si", "Si", "Ge", "Ge", "Ge", "Ge", "Ge", "Si", "Si", "Si", "Si", "Si", "Ge", "Ge", "Ge", "Ge", "Ge", "Si", "Si", "Si", "Si", "Si", "Ge", "Ge", "Ge", "Ge", "Ge", "Si", "Si", "Si", "Si", "Si", "Ge", "Ge", "Ge", "Ge", "Ge", "Si", "Si", "Si", "Si", "Si", "Ge", "Ge", "Ge", "Ge", "Ge", "Si", "Si", "Si", "Si", "Si", "Ge", "Ge", "Ge", "Ge", "Ge", "Pd", "Pd", "Pd", "Pd", "Si", "Si", "Si", "Si", "Si", "Si", "Pd", "Pd", "Pd", "Pd", "Pd", "Pd", "Pd", "Pd", "Pd", "Pd", "Pd", "Pd", "Pd", "Pd", "Pd", "Ta", "Ta", "Ta", "Ta", "Ta", "Pd", "Pd", "Pd", "Pd", "Pd", "Pd", "Pd", "Pd", "Pd", "Pd", "Pd", "Pd", "Pd", "Pd", "Pd", "Ta", "Ta", "Ta", "Ta", "Ta"], "cartesian_positions_angstrom": [[-4.942, 6.742, -13.922], [-4.534, 9.505, -13.938], [0.57, 5.966, -13.82], [-5.319, 4.004, -13.821], [-2.129, 6.383, -13.834], [-2.538, 3.615, -13.795], [-1.773, 9.125, -13.811], [0.203, 3.226, -13.8], [-0.21, 0.471, -13.763], [0.969, 8.696, -13.722], [-3.735, 5.278, -12.434], [1.896, 4.38, -12.316], [-3.066, 10.608, -12.285], [-1.321, 2.026, -12.282], [-0.665, 7.66, -12.108], [-3.478, 7.925, -11.794], [2.096, 6.805, -11.595], [-5.264, 3.916, -11.014], [-2.522, 3.653, -10.988], [0.274, 3.409, -10.926], [-0.034, 0.801, -10.613], [-0.108, 5.815, -10.512], [-0.12, 9.491, -10.454], [-3.9, 6.162, -10.134], [-3.845, 9.652, -10.092], [-1.809, 1.852, -9.3], [-6.115, 5.848, -9.274], [1.856, 5.988, -9.04], [-1.882, 9.846, -8.826], [-1.923, 5.852, -8.895], [1.897, 3.884, -7.757], [-1.91, 3.788, -7.685], [1.978, 7.894, -7.626], [-5.854, 4.052, -7.598], [-1.923, 7.827, -7.519], [0.041, 7.856, -6.203], [-3.878, 3.921, -6.254], [-3.979, 7.836, -6.276], [0.019, 0.015, -6.232], [0.011, 3.905, -6.254], [-3.921, 1.96, -4.852], [-3.921, 5.881, -4.852], [-3.921, 9.802, -4.852], [0.0, 1.96, -4.852], [0.0, 5.881, -4.852], [1.96, 5.881, -3.465], [-1.96, 1.96, -3.465], [-1.96, 5.881, -3.465], [-1.96, 9.802, -3.465], [-5.881, 5.881, -3.465], [1.96, 7.841, -2.079], [-1.96, 3.921, -2.079], [-1.96, 7.841, -2.079], [-5.881, 3.921, -2.079], [1.96, 3.921, -2.079], [-3.921, 7.841, -0.693], [0.0, 0.0, -0.693], [0.0, 3.921, -0.693], [0.0, 7.841, -0.693], [-3.921, 3.921, -0.693], [-3.921, 9.802, 0.693], [0.0, 1.96, 0.693], [0.0, 5.881, 0.693], [-3.921, 1.96, 0.693], [-3.921, 5.881, 0.693], [-1.96, 5.881, 2.079], [-1.96, 9.802, 2.079], [-5.881, 5.881, 2.079], [1.96, 5.881, 2.079], [-1.96, 1.96, 2.079], [-1.96, 7.841, 3.465], [-5.881, 3.921, 3.465], [1.96, 3.921, 3.465], [1.96, 7.841, 3.465], [-1.96, 3.921, 3.465], [0.0, 3.921, 4.852], [0.0, 7.841, 4.852], [-3.921, 3.921, 4.852], [-3.921, 7.841, 4.852], [0.0, 0.0, 4.852], [0.006, 5.879, 6.226], [-3.924, 1.96, 6.257], [-3.921, 5.887, 6.24], [-3.924, 9.783, 6.23], [0.015, 1.966, 6.235], [-1.946, 5.919, 7.603], [-1.934, 1.985, 7.621], [1.96, 5.812, 7.613], [-1.988, 9.775, 7.64], [-5.874, 5.872, 7.645], [2.0, 7.799, 8.906], [-1.928, 3.991, 8.985], [-5.885, 3.895, 9.01], [-1.965, 7.83, 9.065], [1.955, 3.879, 9.092], [0.092, 7.861, 10.338], [3.896, 7.834, 10.386], [-3.89, 3.92, 10.352], [-3.907, 7.769, 10.533], [-0.046, 3.94, 10.5], [-3.261, 1.978, 11.603], [0.302, 5.976, 11.756], [-0.606, 1.917, 11.725], [-3.982, 9.809, 11.776], [-4.315, 5.75, 11.81], [-1.8, 8.472, 12.763], [-1.973, 5.605, 12.836], [-6.276, 5.58, 13.378], [2.092, 6.148, 13.457], [-0.072, 9.767, 13.892], [-3.019, 10.038, 14.079], [-0.416, 6.859, 14.106], [-1.038, 1.525, 14.148], [-3.758, 4.788, 14.124], [1.867, 3.868, 14.214], [-5.213, 3.452, 15.443], [1.121, 8.171, 15.444], [-2.435, 3.077, 15.518], [-1.663, 8.515, 15.599], [3.849, 7.745, 15.601], [-2.066, 5.799, 15.697], [-4.41, 8.921, 15.722], [0.309, 2.689, 15.731], [0.661, 5.394, 15.746], [-4.801, 6.221, 15.755], [-3.638, 4.548, 17.584], [1.865, 3.855, 17.686], [-0.463, 7.031, 17.595], [-2.78, 10.14, 17.588], [-1.313, 1.469, 17.573], [-0.894, 4.231, 17.686], [-3.227, 7.374, 17.678], [2.265, 6.594, 17.677], [-0.081, 9.717, 17.634], [-6.371, 5.002, 17.684], [-2.458, 3.034, 19.628], [-4.792, 6.177, 19.633], [0.684, 5.425, 19.639], [-1.649, 8.559, 19.62], [3.835, 7.76, 19.624], [-2.062, 5.804, 19.612], [-4.388, 8.949, 19.633], [1.074, 8.157, 19.63], [-5.178, 3.434, 19.634], [0.289, 2.647, 19.634], [-0.909, 4.236, 21.608], [-3.203, 7.398, 21.656], [2.28, 6.604, 21.644], [-0.099, 9.7, 21.689], [-6.342, 4.991, 21.658], [1.888, 3.837, 21.591], [-0.508, 6.986, 21.623], [-2.821, 10.108, 21.633], [-1.29, 1.476, 21.612], [-3.615, 4.614, 21.629]]}}, {"contact_face": "(001)", "contact_strains_percent": [0.7, 0.7], "area_angstrom2": 61.5, "formula": "Ge32Pd44Si36Ta12", "electron_barrier_eV": 0.54, "hole_barrier_eV": 0.5, "interface_energy_J_per_m2": -0.12, "k_mesh": [4, 4, 1], "largest_force_eV_per_angstrom": 0.055, "relaxation_settled": true, "thickest_mixed_layer_angstrom": 0.0, "contact_atoms": 56, "contact_atoms_over_3.6_angstrom_from_the_semiconductors": 32, "structure_from_the_learned_potential": {"lattice_angstrom": [[7.841, 0.0, 0.0], [0.0, 7.841, 0.0], [-3.927, -0.012, 37.148]], "species": ["Ta", "Ta", "Ta", "Ta", "Pd", "Pd", "Pd", "Pd", "Pd", "Pd", "Pd", "Pd", "Pd", "Pd", "Pd", "Pd", "Si", "Si", "Si", "Si", "Ge", "Ge", "Ge", "Ge", "Si", "Si", "Si", "Si", "Ge", "Ge", "Ge", "Ge", "Si", "Si", "Si", "Si", "Ge", "Ge", "Ge", "Ge", "Si", "Si", "Si", "Si", "Ge", "Ge", "Ge", "Ge", "Si", "Si", "Si", "Si", "Ge", "Ge", "Ge", "Ge", "Si", "Si", "Si", "Si", "Ge", "Ge", "Ge", "Ge", "Si", "Si", "Si", "Si", "Ge", "Ge", "Ge", "Ge", "Si", "Si", "Si", "Si", "Ge", "Ge", "Ge", "Ge", "Si", "Si", "Si", "Si", "Pd", "Pd", "Pd", "Pd", "Pd", "Pd", "Pd", "Pd", "Pd", "Pd", "Pd", "Pd", "Ta", "Ta", "Ta", "Ta", "Pd", "Pd", "Pd", "Pd", "Pd", "Pd", "Pd", "Pd", "Pd", "Pd", "Pd", "Pd", "Ta", "Ta", "Ta", "Ta", "Pd", "Pd", "Pd", "Pd", "Pd", "Pd", "Pd", "Pd"], "cartesian_positions_angstrom": [[1.961, 1.963, -15.325], [5.882, 5.884, -15.325], [1.962, 5.882, -15.324], [5.883, 1.962, -15.324], [7.843, 7.843, -15.259], [3.923, 7.842, -15.259], [3.923, 3.922, -15.259], [7.844, 3.922, -15.259], [1.963, 7.841, -13.321], [5.884, 3.92, -13.321], [1.963, 3.92, -13.321], [5.884, 7.841, -13.321], [7.844, 5.882, -13.32], [3.924, 1.961, -13.32], [3.924, 5.882, -13.32], [7.844, 1.961, -13.32], [3.924, 3.923, -11.847], [3.923, 7.844, -11.847], [7.844, 3.923, -11.846], [7.844, 7.844, -11.846], [7.842, 1.964, -10.409], [3.921, 1.964, -10.409], [7.842, 5.884, -10.409], [3.921, 5.884, -10.409], [5.881, 5.886, -9.031], [1.961, 1.966, -9.031], [5.881, 1.966, -9.031], [1.961, 5.886, -9.031], [1.961, 7.845, -7.637], [5.882, 7.845, -7.636], [1.961, 3.925, -7.636], [5.882, 3.924, -7.636], [3.921, 3.922, -6.244], [3.921, 0.001, -6.244], [0.001, 3.922, -6.243], [0.0, 0.001, -6.243], [3.921, 5.881, -4.852], [3.921, 1.96, -4.852], [0.0, 5.881, -4.852], [0.0, 1.96, -4.852], [5.881, 1.96, -3.465], [5.881, 5.881, -3.465], [1.96, 1.96, -3.465], [1.96, 5.881, -3.465], [5.881, 3.921, -2.079], [5.881, 0.0, -2.079], [1.96, 3.921, -2.079], [1.96, 0.0, -2.079], [0.0, 0.0, -0.693], [0.0, 3.921, -0.693], [3.921, 0.0, -0.693], [3.921, 3.921, -0.693], [0.0, 1.96, 0.693], [0.0, 5.881, 0.693], [3.921, 1.96, 0.693], [3.921, 5.881, 0.693], [1.96, 5.881, 2.079], [1.96, 1.96, 2.079], [5.881, 5.881, 2.079], [5.881, 1.96, 2.079], [1.96, 0.0, 3.465], [1.96, 3.921, 3.465], [5.881, 0.0, 3.465], [5.881, 3.921, 3.465], [3.921, 3.921, 4.852], [3.921, 0.0, 4.852], [7.841, 3.921, 4.852], [7.841, 0.0, 4.852], [3.921, 5.88, 6.244], [3.921, 1.959, 6.244], [7.841, 5.88, 6.244], [7.842, 1.959, 6.244], [5.88, 5.876, 7.638], [5.88, 1.956, 7.638], [1.96, 1.956, 7.638], [1.96, 5.876, 7.638], [5.881, 3.915, 9.014], [5.881, 7.835, 9.015], [1.96, 3.915, 9.015], [1.96, 7.835, 9.014], [3.918, 3.916, 10.45], [7.838, 3.916, 10.45], [3.918, 7.837, 10.45], [7.838, 7.837, 10.45], [1.958, 3.912, 11.924], [5.878, 7.833, 11.924], [5.878, 3.911, 11.924], [1.958, 7.831, 11.924], [3.917, 1.954, 11.925], [7.839, 1.954, 11.925], [7.838, 5.874, 11.925], [3.919, 5.874, 11.925], [7.837, 7.835, 13.861], [7.837, 3.914, 13.861], [3.916, 3.914, 13.861], [3.917, 7.835, 13.861], [5.877, 5.878, 13.928], [1.955, 5.876, 13.929], [1.956, 1.957, 13.929], [5.876, 1.956, 13.929], [5.878, 7.835, 15.882], [5.878, 3.914, 15.882], [1.958, 7.835, 15.882], [1.958, 3.914, 15.882], [7.838, 1.954, 15.88], [7.838, 5.874, 15.88], [3.918, 1.954, 15.88], [3.918, 5.874, 15.88], [5.877, 1.952, 17.874], [5.877, 5.873, 17.874], [1.956, 1.952, 17.874], [1.956, 5.873, 17.874], [3.916, 3.914, 17.878], [3.916, 7.834, 17.878], [7.837, 3.914, 17.878], [7.837, 7.835, 17.878], [3.918, 1.951, 19.869], [3.918, 5.872, 19.87], [7.839, 1.951, 19.87], [7.839, 5.872, 19.869], [5.878, 3.911, 19.871], [5.878, 7.832, 19.871], [1.958, 3.911, 19.871], [1.958, 7.832, 19.871]]}, "structure_relaxed_in_r2scan": {"lattice_angstrom": [[7.841, 0.0, 0.0], [0.0, 7.841, 0.0], [-3.926, -0.008, 37.174]], "species": ["Ta", "Ta", "Ta", "Ta", "Pd", "Pd", "Pd", "Pd", "Pd", "Pd", "Pd", "Pd", "Pd", "Pd", "Pd", "Pd", "Si", "Si", "Si", "Si", "Ge", "Ge", "Ge", "Ge", "Si", "Si", "Si", "Si", "Ge", "Ge", "Ge", "Ge", "Si", "Si", "Si", "Si", "Ge", "Ge", "Ge", "Ge", "Si", "Si", "Si", "Si", "Ge", "Ge", "Ge", "Ge", "Si", "Si", "Si", "Si", "Ge", "Ge", "Ge", "Ge", "Si", "Si", "Si", "Si", "Ge", "Ge", "Ge", "Ge", "Si", "Si", "Si", "Si", "Ge", "Ge", "Ge", "Ge", "Si", "Si", "Si", "Si", "Ge", "Ge", "Ge", "Ge", "Si", "Si", "Si", "Si", "Pd", "Pd", "Pd", "Pd", "Pd", "Pd", "Pd", "Pd", "Pd", "Pd", "Pd", "Pd", "Ta", "Ta", "Ta", "Ta", "Pd", "Pd", "Pd", "Pd", "Pd", "Pd", "Pd", "Pd", "Pd", "Pd", "Pd", "Pd", "Ta", "Ta", "Ta", "Ta", "Pd", "Pd", "Pd", "Pd", "Pd", "Pd", "Pd", "Pd"], "cartesian_positions_angstrom": [[1.964, 1.962, -15.329], [5.885, 5.883, -15.329], [1.964, 5.883, -15.329], [5.885, 1.962, -15.329], [7.845, 7.843, -15.254], [3.925, 7.843, -15.254], [3.925, 3.922, -15.254], [7.845, 3.922, -15.254], [1.964, 7.843, -13.268], [5.885, 3.922, -13.268], [1.964, 3.922, -13.268], [5.885, 7.843, -13.268], [7.845, 5.883, -13.359], [3.924, 1.962, -13.359], [3.924, 5.883, -13.359], [7.845, 1.962, -13.359], [3.924, 3.923, -11.837], [3.924, 7.843, -11.837], [7.845, 3.923, -11.837], [7.845, 7.843, -11.837], [7.844, 1.962, -10.41], [3.924, 1.962, -10.41], [7.844, 5.883, -10.41], [3.924, 5.883, -10.41], [5.884, 5.881, -9.031], [1.963, 1.961, -9.031], [5.884, 1.961, -9.031], [1.963, 5.881, -9.031], [1.962, 7.842, -7.641], [5.882, 7.842, -7.642], [1.962, 3.921, -7.641], [5.882, 3.921, -7.642], [3.923, 3.92, -6.246], [3.923, -0.0, -6.246], [0.001, 3.92, -6.246], [0.001, -0.0, -6.246], [3.921, 5.881, -4.852], [3.921, 1.96, -4.852], [0.0, 5.881, -4.852], [0.0, 1.96, -4.852], [5.881, 1.96, -3.465], [5.881, 5.881, -3.465], [1.96, 1.96, -3.465], [1.96, 5.881, -3.465], [5.881, 3.921, -2.079], [5.881, 0.0, -2.079], [1.96, 3.921, -2.079], [1.96, 0.0, -2.079], [0.0, 0.0, -0.693], [0.0, 3.921, -0.693], [3.921, 0.0, -0.693], [3.921, 3.921, -0.693], [0.0, 1.96, 0.693], [0.0, 5.881, 0.693], [3.921, 1.96, 0.693], [3.921, 5.881, 0.693], [1.96, 5.881, 2.079], [1.96, 1.96, 2.079], [5.881, 5.881, 2.079], [5.881, 1.96, 2.079], [1.96, 0.0, 3.465], [1.96, 3.921, 3.465], [5.881, 0.0, 3.465], [5.881, 3.921, 3.465], [3.921, 3.921, 4.852], [3.921, 0.0, 4.852], [7.841, 3.921, 4.852], [7.841, 0.0, 4.852], [3.92, 5.88, 6.247], [3.92, 1.96, 6.247], [7.841, 5.88, 6.247], [7.841, 1.96, 6.247], [5.88, 5.878, 7.636], [5.88, 1.957, 7.636], [1.96, 1.957, 7.636], [1.96, 5.878, 7.636], [5.881, 3.917, 9.014], [5.881, 7.838, 9.014], [1.96, 3.917, 9.014], [1.96, 7.838, 9.014], [3.92, 3.915, 10.439], [7.841, 3.915, 10.439], [3.92, 7.835, 10.439], [7.841, 7.835, 10.439], [1.96, 3.914, 11.96], [5.88, 7.835, 11.96], [5.88, 3.914, 11.96], [1.96, 7.835, 11.96], [3.92, 1.954, 11.87], [7.84, 1.954, 11.87], [7.841, 5.875, 11.87], [3.92, 5.875, 11.87], [7.841, 7.835, 13.854], [7.841, 3.915, 13.854], [3.92, 3.915, 13.854], [3.92, 7.835, 13.854], [5.881, 5.874, 13.93], [1.96, 5.875, 13.93], [1.96, 1.954, 13.93], [5.881, 1.954, 13.93], [5.88, 7.835, 15.87], [5.88, 3.914, 15.87], [1.96, 7.835, 15.87], [1.96, 3.914, 15.87], [7.841, 1.954, 15.872], [7.841, 5.875, 15.872], [3.92, 1.954, 15.872], [3.92, 5.875, 15.872], [5.88, 1.954, 17.886], [5.88, 5.874, 17.886], [1.959, 1.954, 17.886], [1.959, 5.874, 17.886], [3.92, 3.914, 17.886], [3.92, 7.835, 17.886], [7.84, 3.914, 17.886], [7.84, 7.834, 17.886], [3.919, 1.954, 19.903], [3.919, 5.874, 19.903], [7.84, 1.954, 19.903], [7.84, 5.874, 19.903], [5.88, 3.914, 19.9], [5.88, 7.835, 19.9], [1.959, 3.914, 19.9], [1.959, 7.835, 19.9]]}}, {"contact_face": "(100)", "contact_strains_percent": [0.7, -2.1], "area_angstrom2": 61.5, "formula": "Ge34Pd42Si37Ta11", "electron_barrier_eV": 0.65, "hole_barrier_eV": 0.38, "interface_energy_J_per_m2": 0.1, "k_mesh": [4, 4, 1], "largest_force_eV_per_angstrom": 0.114, "relaxation_settled": true, "thickest_mixed_layer_angstrom": 2.5, "contact_atoms": 53, "contact_atoms_over_3.6_angstrom_from_the_semiconductors": 24, "structure_from_the_learned_potential": {"lattice_angstrom": [[7.841, 0.0, 0.0], [0.0, 7.841, 0.0], [-1.956, -2.002, 37.106]], "species": ["Pd", "Pd", "Pd", "Pd", "Pd", "Pd", "Ta", "Ta", "Si", "Ta", "Pd", "Pd", "Pd", "Pd", "Pd", "Pd", "Si", "Si", "Si", "Si", "Ge", "Ge", "Ge", "Ge", "Si", "Si", "Si", "Si", "Ge", "Ge", "Ge", "Ge", "Si", "Si", "Si", "Si", "Ge", "Ge", "Ge", "Ge", "Si", "Si", "Si", "Si", "Ge", "Ge", "Ge", "Ge", "Si", "Si", "Si", "Si", "Ge", "Ge", "Ge", "Ge", "Si", "Si", "Si", "Si", "Ge", "Ge", "Ge", "Ge", "Si", "Si", "Si", "Si", "Ge", "Ge", "Ge", "Ge", "Si", "Si", "Si", "Si", "Ge", "Ge", "Ge", "Ge", "Pd", "Si", "Si", "Si", "Pd", "Pd", "Pd", "Pd", "Pd", "Ge", "Ge", "Si", "Pd", "Pd", "Ta", "Pd", "Pd", "Pd", "Pd", "Ta", "Pd", "Pd", "Ta", "Ta", "Pd", "Pd", "Pd", "Pd", "Pd", "Pd", "Ta", "Ta", "Pd", "Pd", "Pd", "Pd", "Pd", "Pd", "Ta", "Ta", "Pd", "Pd", "Pd", "Pd"], "cartesian_positions_angstrom": [[1.993, 1.966, -15.419], [5.849, 1.966, -15.421], [7.842, 3.96, -15.369], [7.843, 7.811, -15.367], [3.923, 3.96, -15.353], [3.922, 7.811, -15.35], [5.887, 5.884, -15.306], [1.951, 5.885, -15.311], [7.845, 1.965, -13.888], [3.922, 1.965, -13.504], [3.919, 5.883, -13.37], [5.94, 0.143, -13.324], [1.904, 0.144, -13.323], [1.899, 3.78, -13.321], [5.94, 3.783, -13.321], [7.845, 5.885, -13.304], [7.843, 0.044, -11.847], [7.84, 3.888, -11.844], [3.922, 7.802, -11.845], [3.92, 3.966, -11.844], [7.842, 5.886, -10.44], [3.924, 1.963, -10.422], [7.844, 1.965, -10.382], [3.92, 5.885, -10.364], [5.882, 1.966, -9.03], [5.902, 5.887, -9.033], [1.939, 5.887, -9.032], [1.964, 1.966, -9.03], [5.88, 7.846, -7.636], [5.88, 3.926, -7.636], [1.963, 7.845, -7.636], [1.963, 3.925, -7.636], [3.921, 3.923, -6.242], [3.92, 0.0, -6.242], [0.0, 3.92, -6.245], [-0.0, 0.003, -6.245], [3.921, 5.881, -4.852], [3.921, 1.96, -4.852], [0.0, 5.881, -4.852], [0.0, 1.96, -4.852], [5.881, 1.96, -3.465], [5.881, 5.881, -3.465], [1.96, 1.96, -3.465], [1.96, 5.881, -3.465], [5.881, 3.921, -2.079], [5.881, 0.0, -2.079], [1.96, 3.921, -2.079], [1.96, 0.0, -2.079], [0.0, 0.0, -0.693], [0.0, 3.921, -0.693], [3.921, 0.0, -0.693], [3.921, 3.921, -0.693], [0.0, 1.96, 0.693], [0.0, 5.881, 0.693], [3.921, 1.96, 0.693], [3.921, 5.881, 0.693], [1.96, 5.881, 2.079], [1.96, 1.96, 2.079], [5.881, 5.881, 2.079], [5.881, 1.96, 2.079], [1.96, 0.0, 3.465], [1.96, 3.921, 3.465], [5.881, 0.0, 3.465], [5.881, 3.921, 3.465], [3.921, 3.921, 4.852], [3.921, 0.0, 4.852], [7.841, 3.921, 4.852], [7.841, 0.0, 4.852], [3.918, 5.87, 6.262], [3.923, 1.971, 6.258], [7.834, 5.87, 6.226], [7.846, 1.964, 6.226], [5.905, 1.981, 7.639], [1.945, 1.993, 7.643], [1.938, 5.82, 7.665], [5.889, 5.807, 7.674], [1.869, 0.006, 8.94], [5.976, -0.003, 8.94], [5.984, 3.867, 9.098], [1.879, 3.889, 9.098], [3.94, 4.986, 9.84], [3.919, 7.362, 10.075], [0.001, 0.081, 10.495], [0.007, 3.858, 10.683], [2.229, 0.245, 11.612], [5.613, 0.247, 11.608], [2.334, 3.692, 11.756], [5.519, 3.692, 11.767], [7.842, 1.952, 11.961], [7.843, 5.97, 11.991], [3.922, 5.877, 12.156], [3.923, 1.871, 12.249], [1.943, 5.778, 13.745], [5.901, 5.783, 13.747], [7.839, 3.861, 13.832], [7.846, 7.795, 13.843], [3.922, 7.793, 13.89], [2.002, 1.969, 13.916], [5.842, 1.966, 13.918], [3.924, 3.873, 14.095], [5.915, 3.906, 15.846], [1.93, 3.906, 15.848], [5.908, -0.05, 15.785], [1.934, -0.049, 15.78], [7.845, 1.936, 15.834], [3.924, 1.918, 15.899], [7.845, 5.844, 15.816], [3.923, 5.857, 15.852], [3.93, -0.042, 17.823], [7.839, -0.038, 17.803], [3.918, 3.888, 17.835], [7.849, 3.887, 17.849], [5.89, 5.84, 17.81], [1.96, 5.848, 17.808], [5.893, 1.928, 17.809], [1.957, 1.918, 17.808], [1.965, 3.884, 19.783], [5.886, 3.884, 19.79], [1.969, -0.035, 19.761], [5.879, -0.036, 19.721], [3.925, 1.948, 19.769], [7.848, 1.941, 19.772], [3.925, 5.82, 19.775], [7.848, 5.828, 19.776]]}, "structure_relaxed_in_r2scan": {"lattice_angstrom": [[7.841, 0.0, 0.0], [0.0, 7.841, 0.0], [-1.955, -2.012, 37.108]], "species": ["Pd", "Pd", "Pd", "Pd", "Pd", "Pd", "Ta", "Ta", "Si", "Ta", "Pd", "Pd", "Pd", "Pd", "Pd", "Pd", "Si", "Si", "Si", "Si", "Ge", "Ge", "Ge", "Ge", "Si", "Si", "Si", "Si", "Ge", "Ge", "Ge", "Ge", "Si", "Si", "Si", "Si", "Ge", "Ge", "Ge", "Ge", "Si", "Si", "Si", "Si", "Ge", "Ge", "Ge", "Ge", "Si", "Si", "Si", "Si", "Ge", "Ge", "Ge", "Ge", "Si", "Si", "Si", "Si", "Ge", "Ge", "Ge", "Ge", "Si", "Si", "Si", "Si", "Ge", "Ge", "Ge", "Ge", "Si", "Si", "Si", "Si", "Ge", "Ge", "Ge", "Ge", "Pd", "Si", "Si", "Si", "Pd", "Pd", "Pd", "Pd", "Pd", "Ge", "Ge", "Si", "Pd", "Pd", "Ta", "Pd", "Pd", "Pd", "Pd", "Ta", "Pd", "Pd", "Ta", "Ta", "Pd", "Pd", "Pd", "Pd", "Pd", "Pd", "Ta", "Ta", "Pd", "Pd", "Pd", "Pd", "Pd", "Pd", "Ta", "Ta", "Pd", "Pd", "Pd", "Pd"], "cartesian_positions_angstrom": [[1.989, 1.967, -15.41], [5.852, 1.966, -15.419], [7.841, 3.969, -15.368], [7.842, 7.807, -15.37], [3.923, 3.944, -15.367], [3.92, 7.831, -15.368], [5.894, 5.889, -15.341], [1.945, 5.885, -15.337], [7.839, 1.969, -13.893], [3.923, 1.968, -13.506], [3.925, 5.885, -13.409], [5.921, 0.122, -13.333], [1.926, 0.114, -13.332], [1.924, 3.815, -13.33], [5.92, 3.812, -13.332], [7.842, 5.886, -13.328], [7.845, 0.065, -11.871], [7.842, 3.865, -11.869], [3.924, 7.773, -11.84], [3.923, 3.996, -11.836], [7.841, 5.885, -10.456], [3.92, 1.964, -10.459], [7.841, 1.965, -10.386], [3.92, 5.886, -10.342], [5.875, 1.962, -9.035], [5.912, 5.883, -9.021], [1.929, 5.883, -9.022], [1.966, 1.962, -9.035], [5.877, 7.847, -7.636], [5.877, 3.919, -7.636], [1.964, 7.846, -7.636], [1.963, 3.919, -7.637], [3.92, 3.924, -6.244], [3.92, -0.003, -6.243], [-0.0, 3.916, -6.247], [-0.0, 0.005, -6.247], [3.921, 5.881, -4.852], [3.921, 1.96, -4.852], [0.0, 5.881, -4.852], [0.0, 1.96, -4.852], [5.881, 1.96, -3.465], [5.881, 5.881, -3.465], [1.96, 1.96, -3.465], [1.96, 5.881, -3.465], [5.881, 3.921, -2.079], [5.881, 0.0, -2.079], [1.96, 3.921, -2.079], [1.96, 0.0, -2.079], [0.0, 0.0, -0.693], [0.0, 3.921, -0.693], [3.921, 0.0, -0.693], [3.921, 3.921, -0.693], [0.0, 1.96, 0.693], [0.0, 5.881, 0.693], [3.921, 1.96, 0.693], [3.921, 5.881, 0.693], [1.96, 5.881, 2.079], [1.96, 1.96, 2.079], [5.881, 5.881, 2.079], [5.881, 1.96, 2.079], [1.96, 0.0, 3.465], [1.96, 3.921, 3.465], [5.881, 0.0, 3.465], [5.881, 3.921, 3.465], [3.921, 3.921, 4.852], [3.921, 0.0, 4.852], [7.841, 3.921, 4.852], [7.841, 0.0, 4.852], [3.918, 5.877, 6.268], [3.923, 1.972, 6.271], [7.836, 5.874, 6.238], [7.848, 1.964, 6.207], [5.931, 1.983, 7.628], [1.92, 1.988, 7.635], [1.935, 5.82, 7.674], [5.895, 5.813, 7.683], [1.848, 0.013, 8.955], [6.001, 0.012, 8.952], [6.009, 3.856, 9.095], [1.864, 3.871, 9.095], [3.945, 4.955, 9.838], [3.926, 7.305, 10.054], [0.002, 0.015, 10.59], [0.012, 3.901, 10.722], [2.292, 0.41, 11.5], [5.554, 0.425, 11.494], [2.298, 3.702, 11.743], [5.566, 3.698, 11.758], [7.853, 1.971, 11.949], [7.84, 5.925, 12.071], [3.924, 5.859, 12.131], [3.923, 1.954, 12.327], [1.937, 5.78, 13.785], [5.908, 5.784, 13.794], [7.84, 3.806, 13.893], [7.844, 7.795, 13.843], [3.921, 7.781, 13.843], [2.001, 1.944, 13.922], [5.849, 1.94, 13.929], [3.926, 3.901, 14.096], [5.917, 3.887, 15.867], [1.928, 3.888, 15.855], [5.906, -0.051, 15.812], [1.939, -0.054, 15.79], [7.845, 1.913, 15.839], [3.922, 1.9, 15.89], [7.843, 5.841, 15.809], [3.924, 5.865, 15.856], [3.935, -0.044, 17.835], [7.834, -0.056, 17.802], [3.908, 3.869, 17.815], [7.862, 3.886, 17.833], [5.886, 5.825, 17.812], [1.963, 5.835, 17.804], [5.895, 1.916, 17.813], [1.956, 1.906, 17.808], [1.961, 3.874, 19.773], [5.889, 3.873, 19.777], [1.962, -0.045, 19.753], [5.886, -0.042, 19.745], [3.922, 1.94, 19.772], [7.849, 1.926, 19.772], [3.922, 5.812, 19.77], [7.848, 5.824, 19.771]]}}], "notes_on_the_results": {"notes": ["in 2 of its 3 cells the two crystals have mixed, so the interface isn't abrupt: the barrier there is that of the mixed layer found, and not of the contact's own crystal and face, and the interface energy includes the heat of that reaction, as far as this thin cell and short search let it go", "the search could add or remove atoms at the chemical potentials given, as if from a reservoir, and the interface energy includes what that gained; had the two crystals been their only source, with pure elements left over, the same cells would give 0.41 J/m², or less if those elements reacted in turn"]}, "run_times": ["structure search with the learned potential PET-MAD, 4 runs (124 to 155 atoms): 481 to 1,325 s each on 16 vCPUs (AMD EPYC, Intel Xeon).", "r²SCAN relaxation in our DFT code, 3 runs (124 to 155 atoms): 112 to 250 s each on 16 vCPUs (AMD EPYC, Intel Xeon).", "r²SCAN single point in our DFT code (155 atoms): 984 s on 16 vCPUs (AMD EPYC).", "r²SCAN single point in our DFT code, 2 runs (124 atoms): 210 to 345 s each on 16 vCPUs (AMD EPYC, Intel Xeon)."]}